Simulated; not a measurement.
{"formula": "Rb2Sn2O3", "space_group": "R-3m", "property": "lattice thermal conductivity", "of": {"temperature_K": 300}, "method": {"name": "the phonons' Boltzmann equation with three-phonon, four-phonon and isotope scattering, and wave-like tunnelling between branches, on forces from r²SCAN", "program": "The DFT code, phono3py 4.13 and FourPhonon 1.3, with our own scripts for the force constants", "known_error": "In our tests near 300 K, some in PBEsol, crystals that were too anharmonic for this method or had imaginary modes came out at 0.3 to 4 times the measured value."}, "notes": ["An element's sites are numbered in the order in which the structure lists them.", "Wavevectors q are in the reciprocal axes of the conventional cell.", "The values leave out spin–orbit coupling.", "The remaining notes are on the crystal's structure and ground state.", "The gap in r²SCAN is typically 20 to 30% too narrow, by our tests."], "caution": "Some of these results are doubtful; see the notes after them.", "structure": {"cell": {"a": 6.111, "c": 15.128}, "sites": [["Rb", "3a", 0, 0, 0], ["Rb", "3b", 0, 0, 0.5], ["Sn", "6c", 0, 0, 0.2357], ["O", "9d", 0.5, 0, 0.5]], "relaxed_in": "r²SCAN", "starting_structure": "a measured one from the Crystallography Open Database"}, "values": {"conductivity_W_per_m_K": null}, "ground_state": {"method": "r²SCAN", "program": "dft", "energy_above_hull_meV_per_atom": 0, "magnetic_order": "none"}, "notes_on_the_results": {"notes": ["The conductivity isn't settled, since at 300 K the calculated widths of its phonons are on average 12.6% of their frequencies, and we trust this perturbation theory only up to 8%. Without four-phonon scattering, whose calculated rates are unsure once they are so high, the mean width would be 6.2%. The fitted force constants give no imaginary phonon.", "The solution itself came to 0.77 W/(m K), as a mean over directions. That and the figures below may be far off, and count as no values. In our tests, crystals that were too anharmonic mostly came out at 0.4 to 0.9 times their measured conductivities, but CuI at 4 times. The force constants were fitted to the forces in 114 randomly displaced supercells, with Born charges found by perturbation theory with r²SCAN.", "By direction, the solution came to 0.93 W/(m K) in the plane of a and b, and 0.47 along c.", "The heat capacity is 1.59 MJ/(m³ K). In displacements as large as classical thermal motion's, the cubic forces are 23% of the harmonic ones. The strongest bonds set that figure, which says little of a loosely held atom. Over all the modes, most of which carry little heat, the phonons' widths are on average 12.6% of their frequencies, and would be 6.2% without four-phonon scattering. Four-phonon collisions make 30% of the scattering of those that carry the heat.", "Half of the heat is carried by phonons below 44 cm⁻¹, and nine tenths below 272, in a spectrum that reaches 730 and whose widest gap runs from 308 to 542. Half is carried by free paths of over 3.3 nm, in modes that hold 2.9% of the heat capacity. Half is carried by phonons that are faster than 2.0 km/s, and half by those that live longer than 2.0 ps. These medians follow whichever modes still carry the heat, so more scattering can raise them.", "By frequency, in steps of 100 cm⁻¹ from zero, the shares of the heat are 67, 18, 7, 0, 0, 3 and 6%. By branch, counted from the lowest at each wavevector, the first 6 carry 25, 22, 16, 1, 1 and 1%, and the other 15 together 35%.", "These are the 8 modes with the largest shares of the heat on this mesh of 1,815 wavevectors, each with its number of equivalent wavevectors, its frequency, speed and lifetime, and their joint share: branch 3 at q = (1/11, 0, 0), ×6, 24 cm⁻¹, 3.9 km/s, 6.8 ps, 3.2%; branch 2 at q = (1/11, 0, 0), ×6, 15 cm⁻¹, 2.4 km/s, 16 ps, 2.9%; branch 1 at q = (1/11, 0, 0), ×6, 10 cm⁻¹, 1.7 km/s, 27 ps, 2.3%; branch 3 at q = (0, 1/11, 1/5), ×6, 26 cm⁻¹, 3.8 km/s, 6.3 ps, 2.2%; branch 3 at q = (1/11, 0, 1/5), ×6, 26 cm⁻¹, 3.6 km/s, 6.2 ps, 2.0%; branch 2 at q = (1/11, 0, 1/5), ×6, 16 cm⁻¹, 2.3 km/s, 12 ps, 1.6%; branch 2 at q = (0, 1/11, 1/5), ×6, 17 cm⁻¹, 2.3 km/s, 12 ps, 1.6%; branch 1 at q = (0, 0, 1/5), ×2, 8 cm⁻¹, 1.7 km/s, 47 ps, 1.1%. The modes nearest Γ also stand for the longer waves that the mesh misses, so their shares, and those of the lowest frequencies, depend on the mesh. The four-phonon rates are sampled at random, so the lifetime and share of a mode that is scattered mostly that way can be far off.", "It would be 44% higher without four-phonon scattering, the same with one isotope of each element, and 3% lower by relaxation times, which treat every collision as resisting the flow. Tunnelling between modes gives 28% of it, or 0.22 W/(m K), which is left out of the shares of the heat above. Our own correction for the longest sound waves, which phono3py's mesh samples poorly, gives 6% of the conductivity. In grains of 100 nm, whose walls scatter every phonon, it is 0.72 W/(m K), or 94% as much. That includes 0.22 W/(m K) of tunnelling, which was calculated again with the walls' scattering added to the modes' widths. Of the heat in those grains, tunnelling aside, half is carried below 47 cm⁻¹ and nine tenths below 283, and the lowest three branches carry 59%. With tunnelling, the conductivity within such a grain is 0.87 W/(m K) along a, 0.87 along b and 0.43 along c. Tunnelling isn't calculated again for the mean values without four-phonon scattering and with one isotope of each element, but is held at 0.22 W/(m K).", "By the fitted force constants, the lowest optical mode at Γ is 56 cm⁻¹, with 69% of its kinetic energy on O, 17% on Sn and 14% on Rb (14% on Rb1); and the lowest mode of the waves that double the cell, at q = (0, 0, 3/2), is 40 cm⁻¹, moving the atoms mostly perpendicular to c, with 64% of its kinetic energy on Sn, 25% on Rb (25% on Rb2) and 11% on O. A mode can be low because its atoms are heavy, so these shares needn't show which atom is held most loosely.", "At 300 K its phonons are strongly damped. Heat then also shifts their frequencies, which is left out, and can change the value by a third or more.", "A separate calculation of its harmonic spectrum, by frozen waves, found no imaginary mode at its own wavevectors."]}, "run_times": {"this_property": ["Drawing of randomly displaced supercells: 1 s on 4 vCPUs (Intel Xeon).", "r²SCAN single point, 109 runs: from 6 s (21 atoms, 12 k-points) to 62 s (35 atoms, 3×3×3 k-mesh) on 4 vCPUs, summing to 36 min.", "r²SCAN single point, 9 runs (35 atoms, 12 k-points): 6 to 14 s each on 16 vCPUs, summing to 84 s.", "r²SCAN DFPT permittivity and Born charges with their ground state (7 atoms, 5×5×5 k-mesh, 7×7×7 k-mesh for the density and further k-points of its own for the field's response): 50 s on 4 vCPUs (Intel Xeon 6975P-C).", "phono3py and FourPhonon, phonon Boltzmann transport with three-phonon scattering and randomly sampled four-phonon processes, after a fit of force constants to given forces (7 atoms, 1,815 three-phonon q-points): 3.4 min on 16 vCPUs (AMD EPYC).", "Together these used 3.7 vCPU-hours."]}}